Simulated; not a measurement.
{"formula": "Y4As3Te", "space_group": "Pmmm", "property": "orbital make-up of the electronic states", "method": {"name": "r²SCAN+rVV10, with Löwdin's projections of the states", "program": "our DFT code", "known_error": "In our tests on 61 crystals, our DFT code and VASP agreed within 0.05 eV on a centre and 1 point on a share nine times in ten, but another choice of orbitals often changes a share by 10 to 60% of itself, and typically moves a centre by 0.1 eV, or by 0.3 for an early metal's d and 0.7 for a metal's p."}, "notes": ["Our DFT code projects the states on free atoms' orbitals, made orthogonal by Löwdin's method, and our own script averages over energy, so counts and shares are approximate.", "A shell's centre is the mean energy of the middle 80% of its filled states, over all its element's atoms, and its marks are the means around their 10% and 90% points. Its count includes its share of the bonds, so a formally empty shell has one too.", "Energies are from the Fermi level, and states are counted down to −17 eV. A shell may have gaps between its marks, so its centre is a mean and needn't be a level. Weight in a distant band can pull a mark far out, and the centre too.", "Densities of states are of both spins, and are converged to about 5%, except beside narrow peaks and in dips. Those at the Fermi level are averaged over about 0.1 eV, so beside a steep edge they take in its tail.", "The rest of the states lies in shells that aren't named, such as most elements' outer s, or in no orbital, as between the atoms. Most metals' empty p shells aren't projected on, so their neighbours' counts and shares take in part of that weight.", "The d shell of Y is wide enough to take in part of the neighbours' states, so its weight in the filled states and at the Fermi level can be too high.", "These states are calculated without spin–orbit coupling, which would split Te 5p."], "caution": "The crystal's structure or ground state is in some doubt; see the notes after the results.", "values": {"filled_shells": {"Y 4d": {"electrons_per_atom": 2.0, "centre_eV": null, "lower_mark_eV": null, "upper_mark_eV": -1.1}, "As 4s": {"electrons_per_atom": 1.5, "centre_eV": -11.07, "lower_mark_eV": -11.5, "upper_mark_eV": -10.6}, "As 4p": {"electrons_per_atom": 4.0, "centre_eV": -2.99, "lower_mark_eV": -4.4, "upper_mark_eV": -2.0}, "Te 5s": {"electrons_per_atom": 1.6, "centre_eV": -12.75, "lower_mark_eV": -13.0, "upper_mark_eV": -12.0}, "Te 5p": {"electrons_per_atom": 4.5, "centre_eV": -4.39, "lower_mark_eV": -5.4, "upper_mark_eV": -2.8}}, "states_at_the_fermi_level_per_eV_per_atom": 0.23, "mean_states_per_eV_per_atom_in_ranges_from_the_fermi_level": {"−1.5 to 0 eV": 0.11, "−0.3 to 0 eV": 0.19, "0 to 0.3 eV": 0.27, "0 to 1.5 eV": 0.42}, "shares_at_the_fermi_level_percent": {"Y 4d": 81, "As 4p": 10, "Te 5p": 3, "the rest": 5}, "states_at_the_fermi_level_per_eV_per_atom_of_its_element": {"Y 4d": 0.38, "As 4s": 0.002, "As 4p": 0.063, "Te 5s": 0.002, "Te 5p": 0.064}}, "structure": {"cell": {"a": 4.146, "b": 5.897, "c": 8.353}, "sites": [["Y", "1a", 0, 0, 0], ["Y", "1c", 0, 0, 0.5], ["Y", "2t", 0.5, 0.5, 0.2293], ["As", "1e", 0, 0.5, 0], ["As", "2s", 0.5, 0, 0.2508], ["Te", "1g", 0, 0.5, 0.5]], "relaxed_in": "r²SCAN+rVV10", "starting_structure": "a calculated one from the Alexandria database"}, "ground_state": {"method": "r²SCAN+rVV10", "program": "our DFT code", "energy_above_hull_meV_per_atom": 31, "magnetic_order": "none"}, "notes_on_the_results": {"notes": ["Part of Y 4d lies far down, among the s bands, which pull its lower mark down to −9.4 eV, and can pull its centre too, which comes out at −3.53 eV, so neither is given as a value.", "Within 1.5 eV of the Fermi level the density of states, per eV and atom and averaged over about 0.1 eV, is highest (0.75) at the upper end of that range. Within 1.5 eV of the Fermi level it is lowest (0.042) at −1.00 eV.", "The remaining notes are on the crystal's structure and ground state.", "The crystal lies 31 meV per atom above another structure of this formula, one built by analogy with a form of Y₄P₃Te, in space group P6_3/mmc."]}, "run_times": {"this_property": ["Our DFT code, r²SCAN+rVV10 single point with density of states (8 atoms, 270 k-points, 1,408-point k-mesh for the density of states): 25 s on 16 vCPUs (AMD EPYC)."]}}